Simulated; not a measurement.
{"formula": "Zr2(AsO4)2(SO4)", "space_group": "Cc", "property": "refractive index and optical absorption", "method": {"name": "r²SCAN by independent particles, moved to HSE06's gap, without excitons, local fields, phonons or spin–orbit coupling", "program": "dft", "known_error": "In our tests on 54 crystals with direct gaps over 1.2 eV, it missed the refractive index measured below the gap by 3% on average, while Abbe numbers were about a quarter too high, and absorption near the edge was often only half the measured."}, "notes": ["The onsets share the error of HSE06's gap. In our tests on 19 crystals other than halides to which it gave over 6 eV, HSE06 missed the measured gap, mostly an edge of absorption, by 0.65 eV on average, and was usually too narrow.", "Coordinates of k are in the reciprocal axes of the conventional cell.", "The remaining notes are on the crystal's structure and ground state.", "The gap in r²SCAN is typically 20 to 30% too narrow, by our tests."], "structure": {"cell": {"a": 15.837, "b": 9.092, "c": 9.525, "beta": 124.76}, "sites": [["Zr", "4a", 0, 0.2485, 0], ["Zr", "4a", 0.2227, 0.2493, 0.6481], ["As", "4a", 0.1065, 0.032, 0.8182], ["As", "4a", 0.253, 0.3945, 0.3323], ["S", "4a", 0.4692, 0.1085, 0.8229], ["O", "4a", 0.0233, 0.0709, 0.1476], ["O", "4a", 0.0377, 0.1417, 0.8588], ["O", "4a", 0.0625, 0.3224, 0.4693], ["O", "4a", 0.1433, 0.3247, 0.1662], ["O", "4a", 0.1772, 0.1351, 0.7772], ["O", "4a", 0.1857, 0.0751, 0.486], ["O", "4a", 0.2591, 0.3742, 0.5121], ["O", "4a", 0.2568, 0.4256, 0.8017], ["O", "4a", 0.3484, 0.3028, 0.3446], ["O", "4a", 0.3789, 0.1775, 0.8056], ["O", "4a", 0.4684, 0.0496, 0.3555], ["O", "4a", 0.4634, 0.1274, 0.6647]], "relaxed_in": "r²SCAN", "starting_structure": "a guess, made by putting other elements into another crystal's structure, and relaxing or resizing it with learned potentials"}, "values": {"refractive_index_at_long_wavelengths": 1.65, "electronic_permittivity": 2.73, "refractive_index_at_589_nm": 1.67, "refractive_index_at_589_nm_by_polarisation": {"at 52° from a": 1.66, "at 17° from c": 1.68, "along b": 1.68}, "birefringence_at_long_wavelengths": 0.012, "birefringence_at_589_nm": 0.013, "abbe_number": 45, "onset_of_direct_absorption_at_1_per_μm_eV": 6.62, "onset_above_band_gap_eV": 0.12, "onset_of_direct_absorption_at_10_per_μm_eV": 6.78, "direct_absorption_at_589_nm_per_μm": 0, "efficiency_of_an_ideal_solar_cell_0.5_μm_thick_by_direct_absorption_percent": 0.0}, "ground_state": {"method": "r²SCAN", "program": "dft", "energy_above_hull_meV_per_atom": 0, "magnetic_order": "none"}, "notes_on_the_results": {"notes": ["Every transition is moved up by 1.25 eV, which makes the least direct gap 6.51 eV, as in HSE06. That is also its band gap, to within 0.02 eV.", "The transition across r²SCAN's least direct gap, at the zone-boundary point k = (1, 0, 0), is weak: its Kane energy 2|p|²/m is 0.01 eV, as a mean over polarisations. The first transition at that point whose mean Kane energy is 1 eV or more lies 0.61 eV higher.", "The polarisations' onsets lie close together: their spread, from where one reaches 1 per μm to where all do, is 0.07 eV.", "Up to 14 eV, the mean ε₂, smoothed by 0.1 eV, has peaks of 3.8 at 7.8 eV and 3.0 at 11.7 eV."]}, "run_times": {"this_property": ["HSE06 single point with band energies (34 atoms, 2×2×2 k-mesh, bands at 3 k-points): 77 s on 16 vCPUs (Intel Xeon).", "r²SCAN single point with independent-particle optics (34 atoms, 3×3×3 k-mesh, 266 bands, k·p interpolation between the k-points): 53 s on 16 vCPUs (AMD EPYC).", "r²SCAN single point with independent-particle optics (34 atoms, 3×3×3 k-mesh, 1 k-point for the optics, 90 empty bands): 30 s on 16 vCPUs (AMD EPYC).", "Together these used 43 vCPU-minutes."]}}